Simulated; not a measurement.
{"formula": "Li8Nb2O9", "space_group": "P-1", "property": "large polarons", "method": {"name": "r²SCAN, by Fröhlich's model and Feynman's solution of it, from the band masses, the Born charges and the vibrations at Γ", "program": "dft", "known_error": "In our tests on six simple semiconductors and halides, the electrons' coupling lay within 20% of the value that follows from measurements in five (listed by Devreese, arXiv:cond-mat/0004497) and was half of it in CuCl (whose measured phonon we took from memory), and holes, edges of d or f bands and compounds of Pb, Bi or Po weren't tested."}, "notes": ["Masses are in electron masses, at the polar phonons' energy from each band edge, and α is the Fröhlich coupling. The model leaves out short-range forces, which can trap a carrier whatever its α.", "Here k is in the reciprocal vectors of the cell that is given.", "The remaining notes are on the crystal's structure and ground state.", "In a wide-gap oxide of Ti, V, Nb, Ta, Mo or W, the gap in r²SCAN is typically 0 to 15% below the measured edge of absorption, by our tests."], "structure": {"cell": {"a": 5.845, "b": 8.763, "c": 15.144, "alpha": 87.15, "beta": 79.16, "gamma": 70.65}, "sites": [["Li", "2i", 0.0216, 0.1257, 0.0429], ["Li", "2i", 0.0672, 0.6216, 0.462], ["Li", "2i", 0.0913, 0.8776, 0.7368], ["Li", "2i", 0.0957, 0.4083, 0.1429], ["Li", "2i", 0.1705, 0.6239, 0.2383], ["Li", "2i", 0.1751, 0.8702, 0.5372], ["Li", "2i", 0.2056, 0.3732, 0.9605], ["Li", "2i", 0.2445, 0.909, 0.3459], ["Li", "2i", 0.2856, 0.6274, 0.0498], ["Li", "2i", 0.2897, 0.3758, 0.7625], ["Li", "2i", 0.3297, 0.1289, 0.4456], ["Li", "2i", 0.3684, 0.8394, 0.1599], ["Li", "2i", 0.416, 0.3789, 0.5235], ["Li", "2i", 0.4395, 0.8771, 0.9781], ["Li", "2i", 0.4496, 0.1246, 0.261], ["Li", "2i", 0.4741, 0.6589, 0.6483], ["Nb", "2i", 0.0065, 0.3735, 0.3498], ["Nb", "2i", 0.1413, 0.1245, 0.8565], ["Nb", "2i", 0.2426, 0.1274, 0.6385], ["Nb", "2i", 0.3924, 0.6237, 0.8553], ["O", "2i", 0.0229, 0.3555, 0.8567], ["O", "2i", 0.0367, 0.1369, 0.5546], ["O", "2i", 0.0422, 0.8739, 0.2523], ["O", "2i", 0.1005, 0.6342, 0.9404], ["O", "2i", 0.1034, 0.3764, 0.6574], ["O", "2i", 0.1302, 0.1431, 0.3436], ["O", "2i", 0.1462, 0.8877, 0.0629], ["O", "2i", 0.193, 0.6235, 0.7494], ["O", "2i", 0.2053, 0.3842, 0.4365], ["O", "2i", 0.2638, 0.8731, 0.8429], ["O", "2i", 0.2775, 0.6142, 0.5593], ["O", "2i", 0.3094, 0.3725, 0.2471], ["O", "2i", 0.3401, 0.113, 0.9437], ["O", "2i", 0.359, 0.8961, 0.643], ["O", "2i", 0.4217, 0.364, 0.0563], ["O", "2i", 0.4238, 0.1251, 0.7506], ["O", "2i", 0.4747, 0.8575, 0.441], ["O", "2i", 0.4882, 0.6059, 0.1558]], "relaxed_in": "r²SCAN", "starting_structure": "a calculated one from the Materials Project"}, "values": {"electron_frohlich_coupling": 4.42, "electron_polaron_binding_meV": 392, "electron_polaron_mass_m_e": null, "hole_frohlich_coupling": null, "hole_polaron_binding_meV": null, "hole_polaron_mass_m_e": null, "mean_longitudinal_polar_phonon_meV": 82}, "ground_state": {"method": "r²SCAN", "program": "dft", "energy_above_hull_meV_per_atom": 0, "magnetic_order": "none"}, "notes_on_the_results": {"notes": ["ε∞ is 3.66 and ε₀ is 19.8, and 1/ε∞ − 1/ε₀, as a mean over directions, is 0.222. The longitudinal polar modes that screen most lie between 49 and 102 meV.", "Electrons, at Γ: the conductivity mass is 1.8, and α uses ⟨√m⟩² = 2.4. Summed over the polar modes, α is 4.42, and with a mean phonon of 83 meV the length √(ħ/2mω) is 4.4 Å. The polaron is bound by 392 meV, and its mass is 13. With the band's anisotropy, the coupling adds to the polaron's mass, to first order, as α = 6.95 would in a round band. By direction and band, the masses run from about 0.63 to 36 or more, so one mass stands for them only roughly. The polaron's mass counts as no value, since at so strong a coupling it rises steeply with any error in α, and the carrier may trap itself. Many carriers would lie further from the edge than the band was followed, so the conductivity mass and the polaron's mass are rough. At the zone-boundary point k = (0, 0.5, −0.5) the conduction bands are within 0.02 eV of this edge, which a parabola with that conductivity mass wouldn't be, so the electrons' values are rough.", "Holes, at the zone-boundary point k = (0, 0.5, −0.5): the conductivity mass is 9.1, and α uses ⟨√m⟩² = 8.1, over 2 bands. Summed over the polar modes, α is 8.26, and with a mean phonon of 82 meV the length √(ħ/2mω) is 2.4 Å. The polaron is bound by 833 meV, and its mass is 460. With the band's anisotropy, the coupling adds to the polaron's mass, to first order, as α = 9.80 would in a round band. The bands' mixing, which is left out, would make the polaron heavier. By direction and band, the masses run from about 2.4 to 63 or more, so one mass stands for them only roughly. The polaron's binding and mass are unsure, since so strongly coupled a carrier may well trap itself and hop, which a large polaron's model doesn't describe. Many carriers would lie further from the edge than the band was followed, so the conductivity mass and the polaron's mass are rough. None of these numbers for the holes counts as a value, since in r²SCAN another valley at a point near k = (0.03, 0.03, 0.38), or a flat stretch of the band, lies within 0.05 eV of their edge, and the model leaves that out.", "Each band within 0.12 eV of an edge is calculated out to 0.4 Å⁻¹ from it, and interpolated smoothly between the calculated directions. The conductivity mass is from the carriers' mean squared speed in those bands, by Boltzmann's weights. Their kT is set to two fifths of the phonons' energy, so that a parabolic band's current would be carried at that energy.", "For the coupling and the range of masses, a band is taken as a parabola in each direction, which understates α and the polaron's mass where it flattens further out. Where it doesn't reach the phonons' energy, the parabola is fitted where it comes nearest to that, and is rough. In the coupling, a split-off band counts by its Boltzmann factor at 300 K, or is left out if it's over 0.04 eV away and flat in some direction. A polaron's mass is the conductivity mass times the factor that Feynman's whole solution gives for the ellipsoid that best fits its band."]}, "run_times": {"this_property": ["r²SCAN DFPT Γ-point phonons, permittivity and Born charges with their ground state (76 atoms, 16 k-points, further k-points of its own for the field's response): 13 s on one H100 GPU.", "r²SCAN single point with band energies, 5 runs (76 atoms, 16 k-points): from 15 s (bands at 15 k-points) to 3.3 min (bands at 189 k-points) on 16 vCPUs, summing to 6.1 min.", "Together these used 98 vCPU-minutes and 13 s of an H100."]}}